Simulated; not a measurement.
{"formula": "Y3RuIr2", "space_group": "P-3m1", "property": "Mössbauer parameters", "of": {"nucleus": "99Ru"}, "method": {"name": "r²SCAN", "program": "dft", "known_error": "In our tests its isomer shifts missed 11 measured ones by 0.06 mm/s on average, of a range of 1.9."}, "notes": ["The parameters are for atoms at rest. Velocities are for the γ ray of 89.4 keV. The coupling is eQVzz, for the excited level's tabulated quadrupole moment Q of +231 mb (Stone, IAEA, INDC(NDS)-0833, 2021).", "The isomer shift is against Ru metal, from the density at the nucleus by a straight line that is fitted to the measured shifts of 11 sites. Four of those are complex ions, which we calculated in salts of our own choice. We haven't compared this nucleus's calculated couplings with measured ones.", "Spin–orbit coupling is left out, which can move the gradients at and beside Ir. In our tests it moved some heavy elements' by next to nothing, and Bi's in Bi₂Se₃ by over half."], "values": {"sites": {"Ru": {"isomer_shift_mm_per_s": -0.3, "quadrupole_coupling_mm_per_s": -0.01, "Vzz_1e21_V_per_m2": -0.07, "asymmetry": 0, "Vzz_axis": "along c (towards a neighbouring Y)"}}}, "structure": {"cell": {"a": 4.816, "c": 5.901}, "sites": [["Y", "1a", 0, 0, 0], ["Y", "2d", "1/3", "2/3", 0.3337], ["Ru", "1b", 0, 0, 0.5], ["Ir", "2d", "1/3", "2/3", 0.8302]], "relaxed_in": "r²SCAN", "starting_structure": "a guess, made by putting other elements into another crystal's structure, and relaxing or resizing it with learned potentials"}, "ground_state": {"method": "r²SCAN", "program": "dft", "energy_above_hull_meV_per_atom": 21, "magnetic_order": "none"}, "notes_on_the_results": {"notes": ["By Löwdin's projections, Ru's d orbitals hold 7.57 electrons, and dxy + dx²−y² − (dxz + dyz)/2 − dz² is 0.00, with z along the axis of Vzz. These counts move charge from anions to cations, so they compare only between sites with like neighbours, and to about 0.03 electron. A positive imbalance makes Vzz more positive, but uneven p orbitals, which aren't counted, often outweigh it."]}, "run_times": {"this_property": ["r²SCAN single point with electric field gradients (6 atoms, 3,888 k-points): 12 s on 16 vCPUs (AMD EPYC).", "r²SCAN single point with electric field gradients (6 atoms, 1,764 k-points): 18 s on 4 vCPUs (AMD EPYC).", "r²SCAN single point (6 atoms, 900 k-points): 15 s on 4 vCPUs (AMD EPYC).", "Together these used 5.4 vCPU-minutes."]}}